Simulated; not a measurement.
{"formula": "YMgAu4Al2", "space_group": "R-3m", "property": "orbital make-up of the electronic states", "method": {"name": "r²SCAN, with Löwdin's projections of the states", "program": "our DFT code", "known_error": "In our tests on 61 crystals, our DFT code and VASP agreed within 0.05 eV on a centre and 1 point on a share nine times in ten, but another choice of orbitals often changes a share by 10 to 60% of itself, and typically moves a centre by 0.1 eV, or by 0.3 for an early metal's d and 0.7 for a metal's p."}, "notes": ["Our DFT code projects the states on free atoms' orbitals, made orthogonal by Löwdin's method, and our own script averages over energy, so counts and shares are approximate.", "A shell's centre is the mean energy of the middle 80% of its filled states, over all its element's atoms, and its marks are the means around their 10% and 90% points. Its count includes its share of the bonds, so a formally empty shell has one too.", "Energies are from the Fermi level, and states are counted down to −12 eV, or −17 for Y 4d and Al 3p. A shell may have gaps between its marks, so its centre is a mean and needn't be a level. Weight in a distant band can pull a mark far out, and the centre too.", "Densities of states are of both spins, and are converged to about 5%, except beside narrow peaks and in dips. Those at the Fermi level are averaged over about 0.1 eV, so beside a steep edge they take in its tail.", "The rest of the states lies in shells that aren't named, such as most elements' outer s, or in no orbital, as between the atoms. Most metals' empty p shells aren't projected on, so their neighbours' counts and shares take in part of that weight.", "The d shell of Y is wide enough to take in part of the neighbours' states, so its weight in the filled states and at the Fermi level can be too high.", "These states are calculated without spin–orbit coupling, which would split Au 5d."], "values": {"filled_shells": {"Y 4d": {"electrons_per_atom": 2.2, "centre_eV": -2.6, "lower_mark_eV": -6.5, "upper_mark_eV": -0.3}, "Au 5d": {"electrons_per_atom": 9.7, "centre_eV": -5.36, "lower_mark_eV": -6.6, "upper_mark_eV": -4.0}, "Al 3p": {"electrons_per_atom": 2.7, "centre_eV": -3.75, "lower_mark_eV": -7.4, "upper_mark_eV": -0.6}}, "states_at_the_fermi_level_per_eV_per_atom": 0.36, "mean_states_per_eV_per_atom_in_ranges_from_the_fermi_level": {"−1.5 to 0 eV": 0.35, "−0.3 to 0 eV": 0.35, "0 to 0.3 eV": 0.36, "0 to 1.5 eV": 0.31}, "shares_at_the_fermi_level_percent": {"Al 3p": 33, "Y 4d": 28, "Au 5d": 11, "the rest": 28}, "states_at_the_fermi_level_per_eV_per_atom_of_its_element": {"Y 4d": 0.81, "Au 5d": 0.08, "Al 3p": 0.47}}, "structure": {"cell": {"a": 4.46, "c": 25.738}, "sites": [["Y", "3a", 0, 0, 0], ["Mg", "3b", 0, 0, 0.5], ["Au", "6c", 0, 0, 0.1294], ["Au", "6c", 0, 0, 0.3946], ["Al", "6c", 0, 0, 0.2426]], "relaxed_in": "r²SCAN", "starting_structure": "a calculated one from the Alexandria database"}, "ground_state": {"method": "r²SCAN", "program": "our DFT code", "energy_above_hull_meV_per_atom": 52, "magnetic_order": "none"}, "notes_on_the_results": {"notes": ["Within 1.5 eV of the Fermi level the density of states, per eV and atom and averaged over about 0.1 eV, is highest (0.40) at +0.40 eV. Within 1.5 eV of the Fermi level it is lowest (0.26) at +1.15 eV."]}, "run_times": {"this_property": ["Our DFT code, r²SCAN single point with density of states (8 atoms, 9×9×9 k-mesh, 17×17×17 k-mesh for the density of states): 19 s on 16 vCPUs (AMD EPYC)."]}}